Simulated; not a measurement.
{"formula": "RbTiF4", "space_group": "P4/mbm", "property": "band gap", "method": {"name": "HSE06, without phonons or spin–orbit coupling", "program": "dft", "known_error": "In our tests on 44 magnetic insulators of 3d metals, HSE06 missed the measured gap, mostly an edge of absorption, by 0.7 eV on average, and was usually too wide."}, "notes": ["HSE06's band edges were sought on its k-mesh, at points where the ground state's bands lie at or near their edges, and where its own levels pointed to a narrower gap. So a place that symmetry doesn't fix is usually taken from those bands, and is only rough.", "Excitations within a partly filled d shell can absorb light far below this gap.", "Coordinates of k are in the reciprocal axes of the conventional cell.", "The remaining notes are on the crystal's structure and ground state.", "r²SCAN+U can choose the wrong magnetic order, or give one to a crystal that really has none.", "A U can give moments to a compound with one d electron that really has none, as it does the metal SrVO₃, and VO₂, whose ions really pair."], "caution": "The crystal's structure or ground state is in some doubt; see the notes after the results.", "values": {"band_gap_eV": 3.44, "gap_type": "indirect, but nearly direct", "valence_top_at": "X", "conduction_bottom_at": "Z", "least_direct_gap_eV": 3.47, "least_direct_gap_at": "near k = (0.38, 0.38, 0.5)", "sizes_of_the_largest_moments_within_atomic_spheres_μB": {"Ti": 0.7}}, "structure": {"cell": {"a": 5.474, "c": 6.444}, "sites": [["Rb", "2c", 0, 0.5, 0.5], ["Ti", "2a", 0, 0, 0], ["F", "4e", 0, 0, 0.2956], ["F", "4g", 0.1792, 0.6792, 0]], "relaxed_in": "r²SCAN+U (U = 1.4 eV on Ti)", "starting_structure": "a calculated one from the Alexandria database"}, "ground_state": {"method": "r²SCAN+U", "program": "dft", "energy_above_hull_meV_per_atom": 15, "band_gap_eV": 2.19, "magnetic_order": "antiferromagnetic"}, "notes_on_the_results": {"notes": ["The remaining notes are on the crystal's structure and ground state.", "The crystal lies 15 meV per atom above another structure of this formula, one built by analogy with a form of CsTiF₄, in space group P4/nmm.", "In rougher runs, whose k-points may differ, another magnetic order lies only 1.9 meV per Ti above the one that is given, and has a gap in r²SCAN+U that is about 0.4 eV narrower."]}, "run_times": {"this_property": ["HSE06 single point with band energies (12 atoms, 32 k-points, bands at 1 k-point, spin-polarised): 30 s on 16 vCPUs (Intel Xeon)."]}}